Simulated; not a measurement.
{"formula": "Tl3U2NpSe6", "space_group": "C2/m", "property": "refractive index and optical absorption", "method": {"name": "r²SCAN+rVV10 by independent particles, moved to HSE06's gap, without excitons, local fields, phonons or spin–orbit coupling", "program": "dft", "known_error": "In our test on PbTe, whose gap spin–orbit coupling nearly closes, this method falsely made it a solar cell of 28% efficiency."}, "notes": ["Spin–orbit coupling, which is left out, splits a partly filled f shell, and may change the gap and this spectrum markedly.", "The onsets share the error of HSE06's gap. We have no test on such magnets, and in our tests on four magnetic dioxides of actinides HSE06 missed the measured gap by 0.3 eV on average.", "Coordinates of k are in the reciprocal axes of the conventional cell.", "The remaining notes are on the crystal's structure and ground state.", "A partly filled 5f shell has several states in r²SCAN, and a calculation can end in one that is up to 0.1 eV per atom above the lowest, with another gap and another ranking of the magnetic orders.", "The ground state's moments on uranium and neptunium are the spins alone, without the orbital moments that spin–orbit coupling brings. The real moments on uranium and neptunium, and their order, may be quite different, or they may vanish.", "r²SCAN puts the filled 5f levels of uranium and neptunium too high and the empty ones too low, so the real gap may be much wider than r²SCAN's.", "The ground state's two gaps alone don't show whether spin–orbit coupling has inverted the bands.", "With spin–orbit coupling a gap in r²SCAN+rVV10 is usually too narrow, unless the bands are inverted, so it needn't be nearer the real one than the gap without.", "r²SCAN+rVV10 can choose the wrong magnetic order, or give one to a crystal that really has none."], "caution": "Some of these results are doubtful; see the notes after them.", "structure": {"cell": {"a": 7.342, "b": 12.738, "c": 8.088, "beta": 107.65}, "sites": [["Tl", "2a", 0, 0, 0], ["Tl", "4g", 0, 0.3337, 0], ["U", "4h", 0, 0.1667, 0.5], ["Np", "2d", 0, 0.5, 0.5], ["Se", "4i", 0.2362, 0, 0.7118], ["Se", "8j", 0.2374, 0.3331, 0.7114]], "relaxed_in": "r²SCAN+rVV10", "starting_structure": "a calculated one from the Alexandria database"}, "values": {"refractive_index_at_long_wavelengths": 3.21, "electronic_permittivity": 10.3, "refractive_index_at_589_nm": 2.66, "refractive_index_at_589_nm_by_polarisation": {"at 23° from b": 2.45, "at 23° from a": 2.58, "nearly perpendicular to the ab plane": 2.99}, "birefringence_at_long_wavelengths": 0.697, "birefringence_at_589_nm": 0.533, "abbe_number": null, "onset_of_direct_absorption_at_1_per_μm_eV": 1.14, "onset_above_band_gap_eV": 0.13, "onset_of_direct_absorption_at_10_per_μm_eV": 1.17, "direct_absorption_at_589_nm_per_μm": 15, "efficiency_of_an_ideal_solar_cell_0.5_μm_thick_by_direct_absorption_percent": 28.4}, "ground_state": {"method": "r²SCAN+rVV10", "program": "dft", "energy_above_hull_meV_per_atom": 5, "magnetic_order": "ferromagnetic", "kind_of_order_is_decided_in_this_method": false}, "notes_on_the_results": {"notes": ["Spin–orbit coupling takes much of r²SCAN+rVV10's gap, so this spectrum, which lacks it, may be far from the real one.", "Every transition is moved up by 0.71 eV, which makes the least direct gap 1.14 eV, as in HSE06. The band gap in HSE06 is 1.01 eV, and without phonons nothing is absorbed between the two.", "The transition across r²SCAN+rVV10's least direct gap, at the zone-boundary point k = (0.5, 0.5, −0.5), is weak: its Kane energy 2|p|²/m is 0.93 eV, as a mean over polarisations. The first transition at that point whose mean Kane energy is 1 eV or more lies 3.02 eV higher. But absorption is strong just above that gap, so the transition across the least direct gap doesn't describe the edge.", "Some polarisation reaches 1 per μm at 1.14 eV, and at 1.55 eV all of them do, a spread of 0.41 eV. The first polarisation lies at 28° from a and the last nearly perpendicular to the ab plane, 86° apart.", "Up to 8 eV, the mean ε₂, smoothed by 0.1 eV, has peaks of 9.9 at 1.3 eV and 13 at 5.1 eV.", "Light of 589 nm lies above the direct gap, so the index there is the real part of a complex one, which we haven't tested and which can change fast with the wavelength. The mean index doesn't rise from 656 nm to 486, where it is 2.59 and 2.47, so it has no Abbe number.", "Sunlight (AM1.5G) offers 47.7 mA/cm² above the band gap of 1.01 eV, of which a film 500 nm thick on a mirror, with no reflection at its front, absorbs 43.0 by direct transitions. With only the radiative loss of a perfect absorber with that gap, a film's efficiency would be 28.4%. That is as uncertain as the absorption near the edge.", "The shift exceeds the gap that it corrects, so the strength of the absorption near the edge is uncertain. Where that absorption is strong, the index is uncertain too, even at long wavelengths. In a magnet one shift for all transitions is crude, and those within an ion's own shell, which colour many such crystals, are missing. Its magnetic order, with its orbitals, has less symmetry than the given structure, and so adds to any difference between polarisations. Domains, or warmth, would average that part out. With Tl, uranium and Np, spin–orbit coupling could lower the edge by anything from almost nothing to about 1.2 eV, and no value from this spectrum is corrected for that. If p, d or f levels of Tl, uranium and Np form a band edge, spin–orbit coupling mixes them, which can brighten a weak or forbidden transition, though not one that parity forbids, and can shrink the spread between polarisations. r²SCAN+rVV10 misplaces the f levels of uranium and Np, so the transitions from or to them are unreliable.", "The remaining notes are on the crystal's structure and ground state.", "The magnetic order is undecided, since an order that lay near or below parallel spins in rougher runs has no final run on this structure.", "The gap depends on the magnetic order: on the k-points of the final runs in r²SCAN+rVV10, an order with opposed spins at +16.3 meV per U or Np atom has a gap about 0.4 eV wider than the given order's."]}, "run_times": {"this_property": ["HSE06 single point with band energies, 2 runs (12 atoms, 3×3×3 k-mesh, bands at 9 k-points, spin-polarised): 52 min to 1.7 h each on 16 vCPUs (Intel Xeon).", "PBEsol+U single point, 2 runs (12 atoms, 8 k-points, spin-polarised): 32 s to 8.7 min each on 4 vCPUs (Intel Xeon).", "PBEsol+U search for the lowest filling of the orbitals (12 atoms, 8 k-points, spin-polarised, light settings): 7.6 min on 4 vCPUs (Intel Xeon).", "r²SCAN+rVV10 single point with independent-particle optics, with its SCF unconverged, 2 runs (12 atoms, 120 k-points, 100 empty bands, spin-polarised): 20 to 29 min each on 16 vCPUs (Intel Xeon).", "r²SCAN+rVV10 single point with independent-particle optics (12 atoms, 120 k-points, 100 empty bands, k·p interpolation between the k-points, spin-polarised): 53 min on 32 vCPUs (Intel Xeon).", "r²SCAN+rVV10 single point with independent-particle optics (12 atoms, 120 k-points, 1 k-point for the optics, 52 empty bands, spin-polarised): 33 min on 16 vCPUs (Intel Xeon).", "Together these used 92 vCPU-hours."]}}